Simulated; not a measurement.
{"formula": "CuIn2AsTe2", "space_group": "I-4m2", "property": "spin–orbit splittings at the band edges", "method": {"name": "r²SCAN with spin–orbit coupling", "program": "dft", "known_error": "In our tests on 11 semiconductors with no atom heavier than tellurium, r²SCAN's split-off energies were typically 5% under the measured ones (in Carrier and Wei, arXiv:cond-mat/0403409), while its gaps are usually too narrow, and its spin splittings have had only one test against measurement (Sakano et al., arXiv:1205.3005)."}, "notes": ["The bands, and so the gap, were made self-consistent with spin–orbit coupling, with no atom moved.", "The remaining notes are on the crystal's structure and ground state.", "r²SCAN+rVV10 puts Cu's and Ag's filled d levels too high, so such a compound's gap is typically 0.6 to 1.1 eV too narrow, and can close.", "With spin–orbit coupling a gap in r²SCAN+rVV10 is usually too narrow, so it needn't be nearer the real one than the gap without."], "structure": {"cell": {"a": 4.356, "c": 18.505}, "sites": [["Cu", "2a", 0, 0, 0], ["In", "4e", 0, 0, 0.3309], ["As", "2c", 0, 0.5, 0.25], ["Te", "4f", 0, 0.5, 0.5735]], "relaxed_in": "r²SCAN+rVV10", "starting_structure": "a calculated one, made by putting other elements into a structure from the Materials Project or the Crystallography Open Database and relaxing it with the learned potential PET-OMat"}, "values": {"r²SCAN_gap_without_the_coupling_eV": 0.15, "r²SCAN_gap_with_the_coupling_eV": 0.0}, "ground_state": {"method": "r²SCAN+rVV10", "program": "dft", "energy_above_hull_meV_per_atom": 2, "magnetic_order": "none"}, "notes_on_the_results": {"notes": ["With the coupling any gap is under 0.05 eV in this functional, so there are no band edges to tell of.", "HSE06 with the coupling keeps a gap, of 0.42 eV."]}, "run_times": {"this_property": ["r²SCAN single point, 2 runs (6 atoms): 4 s (64 k-points) and 6 s (243 k-points) on 4 vCPUs (AMD EPYC).", "r²SCAN single point with band energies, 3 runs (6 atoms, 147 k-points): from 6 s (bands at 3 k-points) to 11 s (bands at 65 k-points) on 4 vCPUs (AMD EPYC), summing to 24 s.", "r²SCAN+SOC single point with band energies (6 atoms, 72 k-points, with a search for the band edges): 2.5 min on 16 vCPUs (Intel Xeon).", "Together these used 43 vCPU-minutes."]}}